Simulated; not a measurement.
{"formula": "BaAg5S4", "space_group": "P-1", "property": "magnetic ground state among collinear orders", "method": {"name": "r²SCAN+rVV10", "program": "dft", "known_error": "On metals with no moment on V to Ni or in an f shell in our tests, it told rightly whether a magnet has a net moment or is an antiferromagnet in 4 of 7, gave moments to 7 of 18 that have no magnetic order, and made weak magnets' moments several times too large. Its competing phases and elements may have used any of our builds. Put on one zero, their energies agreed within 0.13 meV per atom in nine of ten, but about one magnetic run in fifty ended in another state."}, "notes": ["The moments are spins alone, and a site's is that within a sphere whose radius is about 0.4 of its atom's shortest bond.", "A label such as Ag2 counts that element's sites, in the structure's order."], "caution": "Some of these results are doubtful; see the notes after them.", "structure": {"cell": {"a": 4.452, "b": 7.148, "c": 8.749, "alpha": 66.25, "beta": 79.26, "gamma": 91.34}, "sites": [["Ag", "1a", 0, 0, 0], ["Ag", "2i", 0.2095, 0.3068, 0.1069], ["Ag", "2i", 0.4345, 0.7082, 0.2167], ["Ba", "1f", 0.5, 0, 0.5], ["S", "2i", 0.0722, 0.917, 0.2834], ["S", "2i", 0.3298, 0.5779, 0.8017]], "relaxed_in": "r²SCAN+rVV10", "starting_structure": "a calculated one from the Alexandria database"}, "values": {"magnetic_order": "ferromagnetic", "kind_of_order_is_decided_in_this_method": false, "net_moment_μB_per_formula_unit": 0.74, "magnetisation_T": 0.035, "site_moments_μB": {"Ag2": 0.09, "S1": 0.03, "S2": 0.14}, "spin_polarisation_at_fermi_level_percent": -9, "list_of_orders": [{"order": "parallel spins", "energy_meV_per_magnetic_atom": 0}, {"order": "no moments", "energy_meV_per_magnetic_atom": 4.9}]}, "ground_state": {"method": "r²SCAN+rVV10", "program": "dft", "energy_above_hull_meV_per_atom": 122}, "notes_on_the_results": {"notes": ["By their coarse meshes of k-points, the list's energies can be several meV off.", "The polarisation is averaged over about 0.1 eV, and is negative since it favours the minority spin.", "The magnetic order is undecided, since a rougher run with opposed spins, which are slight within the atomic spheres, ended near or below parallel spins and wasn't followed up. The values are for the lowest of the other states. DFT often gives a metal weak moments that the real one lacks, so this one's may not be real.", "No state is clearly lower than this one, of those found from seven collinear starts. The list's distances and energies, per magnetic atom, are from rougher runs with fewer k-points, on the structure relaxed from parallel spins. With the full k-points, and relaxed only where that promised a gain, the best other state lies 6.3 meV per magnetic atom higher. One rougher run, whose opposed spins are slight within the atomic spheres, ended 0.3 meV per magnetic atom below parallel spins, and isn't counted among the other states. So parallel spins may lead by less or not at all. The atoms that count as magnetic here are 2/5 of the Ag.", "It isn't a half-metal: the majority spin has a gap of 1.79 eV, but the Fermi level lies 0.15 eV below it."]}}